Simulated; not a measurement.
{"material": "amorphous TiO₂ on SiGe", "family": "amorphous insulators on silicon, germanium and other cubic channels", "design": {"channel": "SiGe", "host": "Ti", "guest": null, "share": 0.2, "nitrogen": 0}, "what": "one periodic stack of amorphous TiO₂ and SiGe(001), with two interfaces", "formula": "Ti40Ge44O96Si44", "method": "A stack is periodic, with two abrupt interfaces on SiGe(001), and has no native oxide, interlayer, hydrogen or fixed charge. The insulator has just enough extra anions to take the electrons of the faces' cut bonds. The channel is an unstrained, ordered cell of eight atoms, and not a random alloy. The insulator was melted and quenched between the faces by the learned potential PET-MAD, with every mass set to 25 u, under restraints that keep the channel whole, its back bonds free of anions, the anions apart and the film unpolarised. Then r²SCAN relaxed it for up to about eight steps at one k-point, with the channel's inner planes held, and lined up the two sides by the potentials at their atoms. The insulator's edges are medians over 6 cells of the glass alone, which PET-MAD quenched and r²SCAN relaxed. They are from PBE0 with 1/ε∞ of exact exchange, in one snapshot of PET-MAD's zero-point and 300 K vibrations. The channel's edges are HSE06's at r²SCAN's lattice, with the valence edge raised as spin–orbit coupling raises r²SCAN's. The code is our DFT code, but for the channel's lattice and spin–orbit shift and the glass's ε∞, which are VASP's.", "check_against_measurements": {"summary": "This method failed its check, against internal photoemission from one group on 12 channels and photoemission from seven groups on silicon. Between channels, a change in the insulator's conduction edge over the channel's valence edge was 0.68 eV off (root mean square), where 0.5 was allowed and predicting no change gives 0.70. A change of insulator was 0.69 eV off for electrons, against 0.64, and 0.87 for holes, against 0.92. Without silica, both were about twice as far off as predicting no change. Against internal photoemission, the conduction edges of insulators other than silica lay 0.5 eV too low on silicon, on average, and 0.5 eV too high on germanium. Barriers for holes were 0.7 eV too high on average, and Al₂O₃'s and HfO₂'s on silicon 0.9 to 2.3 eV too high. Nine of the alloy channels weren't compared, SiGe among them. The channel's gap, which the barrier for electrons subtracts, is unchecked, as are the density, the permittivity and the bonds.", "properties": {}}, "caveats": ["The potential feels no long-range field, and it sets where the ions near the interface end up, and so the interface's dipole. Melting eight pairs again in r²SCAN moved their mean barriers by up to 0.7 eV, and the standard errors leave that out.", "A stack has a gap if r²SCAN gives it over 0.3 eV at its one k-point. The others are averaged in, and the mean is unsound if they are the majority.", "By our own rule, a cell is partly crystallised if its cations' strongest Bragg peak is over half a perfect crystal's. Glassy ones have 0.15 to 0.4 of it, and some lie between.", "The hybrid's gaps of these glasses can miss those of real films by about 2 eV either way. Silica's is 9.9 eV against a measured 8.9 (Afanas'ev and Stesmans, 2000)."], "this_stack": {"electron_barrier_ev": 0.424, "hole_barrier_ev": 3.356, "r2scan_gap_at_one_k_point_ev": 0.019}, "mean_of_all_stacks": {"electron_barrier_ev": 0.527, "hole_barrier_ev": 3.253, "percent_with_a_gap": 90.0}, "partly_crystallised": false, "strongest_bragg_peak_of_the_cations": 0.226, "mean_atom_of_the_channel_faces": {"bonds_to_insulator_anions": 2.062, "bonds_to_insulator_cations": 0.0, "bonds_along_the_face": 0.0, "share_with_under_four_bonds": 0.0}, "largest_force_left_ev_angstrom": 0.129, "quench_ps": 14.1, "structure_from_learned_potential": {"lattice_angstrom": [[11.106, 0.0, 0.0], [0.0, 11.106, 0.0], [0.0, 0.0, 30.541]], "sites_fractional": [["Si", 0.9895, 0.9725, 0.4554], ["Ge", 0.2571, 0.2802, 0.4556], ["Si", 0.9908, 0.5055, 0.4605], ["Ge", 0.3071, 0.7938, 0.4505], ["Si", 0.4728, 0.0362, 0.471], ["Ge", 0.7101, 0.2003, 0.4534], ["Si", 0.4763, 0.4722, 0.4539], ["Ge", 0.7765, 0.7758, 0.4511], ["Si", 0.1135, 0.3884, 0.4121], ["Ge", 0.3708, 0.1339, 0.4121], ["Si", 0.1312, 0.876, 0.41], ["Ge", 0.3905, 0.6249, 0.4087], ["Si", 0.6143, 0.363, 0.4104], ["Ge", 0.8842, 0.1203, 0.4121], ["Si", 0.6312, 0.8778, 0.4065], ["Ge", 0.8831, 0.625, 0.4088], ["Si", 0.0032, 0.2525, 0.3662], ["Ge", 0.2476, 0.0058, 0.3647], ["Si", 0.0085, 0.7499, 0.3641], ["Ge", 0.2461, 0.5057, 0.3654], ["Si", 0.4984, 0.2461, 0.3634], ["Ge", 0.7529, 0.0051, 0.3631], ["Si", 0.5087, 0.7512, 0.363], ["Ge", 0.7446, 0.4972, 0.3663], ["Si", 0.1223, 0.125, 0.3182], ["Ge", 0.3778, 0.375, 0.3182], ["Si", 0.1223, 0.625, 0.3182], ["Ge", 0.3778, 0.875, 0.3182], ["Si", 0.6223, 0.125, 0.3182], ["Ge", 0.8778, 0.375, 0.3182], ["Si", 0.6223, 0.625, 0.3182], ["Ge", 0.8778, 0.875, 0.3182], ["Si", 0.0027, 0.0, 0.2727], ["Ge", 0.2472, 0.25, 0.2727], ["Si", 0.0027, 0.5, 0.2727], ["Ge", 0.2472, 0.75, 0.2727], ["Si", 0.5027, 0.0, 0.2727], ["Ge", 0.7472, 0.25, 0.2727], ["Si", 0.5027, 0.5, 0.2727], ["Ge", 0.7472, 0.75, 0.2727], ["Si", 0.1223, 0.375, 0.2273], ["Ge", 0.3778, 0.125, 0.2273], ["Si", 0.1223, 0.875, 0.2273], ["Ge", 0.3778, 0.625, 0.2273], ["Si", 0.6223, 0.375, 0.2273], ["Ge", 0.8778, 0.125, 0.2273], ["Si", 0.6223, 0.875, 0.2273], ["Ge", 0.8778, 0.625, 0.2273], ["Si", 0.0027, 0.25, 0.1818], ["Ge", 0.2472, 0.0, 0.1818], ["Si", 0.0027, 0.75, 0.1818], ["Ge", 0.2472, 0.5, 0.1818], ["Si", 0.5027, 0.25, 0.1818], ["Ge", 0.7472, 0.0, 0.1818], ["Si", 0.5027, 0.75, 0.1818], ["Ge", 0.7472, 0.5, 0.1818], ["Si", 0.1223, 0.125, 0.1364], ["Ge", 0.3778, 0.375, 0.1364], ["Si", 0.1223, 0.625, 0.1364], ["Ge", 0.3778, 0.875, 0.1364], ["Si", 0.6223, 0.125, 0.1364], ["Ge", 0.8778, 0.375, 0.1364], ["Si", 0.6223, 0.625, 0.1364], ["Ge", 0.8778, 0.875, 0.1364], ["Si", 0.0004, 0.0029, 0.0899], ["Ge", 0.2476, 0.2494, 0.0896], ["Si", 0.9985, 0.5047, 0.0926], ["Ge", 0.2429, 0.7558, 0.0929], ["Si", 0.5009, 0.002, 0.0893], ["Ge", 0.7425, 0.2529, 0.0904], ["Si", 0.5037, 0.5011, 0.0895], ["Ge", 0.7445, 0.7509, 0.0885], ["Si", 0.1127, 0.3762, 0.0492], ["Ge", 0.3859, 0.1363, 0.0422], ["Si", 0.1215, 0.8781, 0.0453], ["Ge", 0.3757, 0.6342, 0.0502], ["Si", 0.6216, 0.3774, 0.0416], ["Ge", 0.8732, 0.1279, 0.0459], ["Si", 0.6128, 0.871, 0.0424], ["Ge", 0.8835, 0.6303, 0.0446], ["Si", 0.9742, 0.2759, 0.0035], ["Ge", 0.2641, 0.9926, 0.0001], ["Si", 0.0312, 0.73, 0.0002], ["Ge", 0.2311, 0.519, 0.0095], ["Si", 0.5305, 0.2336, 0.993], ["Ge", 0.7303, 0.0142, 0.0], ["Si", 0.4636, 0.768, 0.9987], ["Ge", 0.7728, 0.4881, 0.9983], ["Ti", 0.2075, 0.2188, 0.6435], ["Ti", 0.3549, 0.4648, 0.71], ["Ti", 0.9314, 0.7568, 0.8331], ["O", 0.716, 0.6152, 0.8121], ["Ti", 0.5764, 0.9275, 0.7696], ["O", 0.431, 0.8949, 0.467], ["O", 0.8963, 0.4169, 0.4849], ["O", 0.533, 0.9013, 0.708], ["O", 0.0523, 0.7974, 0.5595], ["O", 0.627, 0.1286, 0.9819], ["O", 0.7817, 0.9519, 0.9501], ["O", 0.2621, 0.7434, 0.5032], ["O", 0.1062, 0.0365, 0.5898], ["Ti", 0.5476, 0.6446, 0.8152], ["Ti", 0.8445, 0.3362, 0.5349], ["Ti", 0.3507, 0.3634, 0.9202], ["Ti", 0.3213, 0.9242, 0.9045], ["O", 0.3053, 0.1621, 0.5982], ["O", 0.4326, 0.7351, 0.6542], ["O", 0.2042, 0.5989, 0.8213], ["Ti", 0.9062, 0.8956, 0.9181], ["O", 0.8425, 0.7231, 0.8859], ["Ti", 0.8661, 0.0254, 0.6755], ["O", 0.0243, 0.9532, 0.7056], ["Ti", 0.5446, 0.9792, 0.8613], ["O", 0.6446, 0.8526, 0.6271], ["O", 0.0559, 0.187, 0.6652], ["O", 0.799, 0.6567, 0.6097], ["Ti", 0.089, 0.1072, 0.7169], ["O", 0.4873, 0.9886, 0.6101], ["O", 0.4769, 0.505, 0.8036], ["O", 0.9535, 0.5904, 0.8165], ["O", 0.7578, 0.9265, 0.6955], ["O", 0.0667, 0.5889, 0.4951], ["Ti", 0.7399, 0.5913, 0.8895], ["Ti", 0.0426, 0.7989, 0.7329], ["Ti", 0.3257, 0.4601, 0.8258], ["O", 0.0595, 0.027, 0.4974], ["O", 0.145, 0.3374, 0.6061], ["O", 0.687, 0.0697, 0.7693], ["O", 0.3591, 0.5181, 0.8839], ["O", 0.1771, 0.5976, 0.5896], ["Ti", 0.0867, 0.5117, 0.7919], ["O", 0.7075, 0.2739, 0.7019], ["O", 0.2724, 0.4641, 0.7588], ["O", 0.0777, 0.778, 0.8505], ["O", 0.4862, 0.6829, 0.9568], ["O", 0.1465, 0.7982, 0.6515], ["Ti", 0.0425, 0.2531, 0.8205], ["O", 0.733, 0.7108, 0.5015], ["O", 0.8784, 0.3717, 0.9837], ["O", 0.2347, 0.0244, 0.9431], ["O", 0.966, 0.2259, 0.5405], ["Ti", 0.8113, 0.476, 0.8053], ["Ti", 0.451, 0.1268, 0.579], ["O", 0.5447, 0.5379, 0.4939], ["O", 0.1819, 0.8059, 0.7665], ["O", 0.1769, 0.1499, 0.8476], ["O", 0.2301, 0.2659, 0.9213], ["O", 0.8845, 0.9253, 0.8526], ["O", 0.6889, 0.6941, 0.6881], ["O", 0.4877, 0.8679, 0.8989], ["O", 0.6815, 0.4427, 0.6521], ["O", 0.5446, 0.7012, 0.5664], ["Ti", 0.4775, 0.8111, 0.6018], ["O", 0.9507, 0.4685, 0.5713], ["O", 0.3604, 0.1756, 0.7724], ["O", 0.7922, 0.4501, 0.8629], ["O", 0.6626, 0.8925, 0.8211], ["O", 0.7907, 0.5175, 0.7344], ["Ti", 0.0613, 0.8905, 0.6077], ["Ti", 0.6013, 0.9947, 0.6631], ["O", 0.2081, 0.2255, 0.5074], ["O", 0.5452, 0.7528, 0.7657], ["O", 0.8046, 0.3083, 0.6011], ["Ti", 0.6418, 0.4151, 0.7215], ["O", 0.1567, 0.3815, 0.8235], ["O", 0.4799, 0.2889, 0.9481], ["O", 0.2506, 0.1054, 0.694], ["O", 0.5132, 0.1213, 0.6863], ["O", 0.7247, 0.4793, 0.5557], ["O", 0.4867, 0.3422, 0.7232], ["Ti", 0.7786, 0.2027, 0.7576], ["O", 0.0126, 0.011, 0.916], ["O", 0.9333, 0.8113, 0.7737], ["O", 0.7355, 0.1009, 0.6449], ["O", 0.3198, 0.7932, 0.5877], ["O", 0.6779, 0.0772, 0.87], ["O", 0.2816, 0.7638, 0.91], ["O", 0.5063, 0.5553, 0.713], ["Ti", 0.2319, 0.7763, 0.8235], ["O", 0.094, 0.1712, 0.769], ["O", 0.4005, 0.7218, 0.8358], ["Ti", 0.2641, 0.6962, 0.6352], ["O", 0.9566, 0.3829, 0.7871], ["O", 0.9478, 0.4875, 0.6542], ["Ti", 0.3908, 0.1963, 0.7156], ["O", 0.4646, 0.9877, 0.8035], ["Ti", 0.7835, 0.7794, 0.6481], ["O", 0.7027, 0.353, 0.7776], ["Ti", 0.7994, 0.49, 0.6113], ["O", 0.3094, 0.4613, 0.965], ["Ti", 0.6842, 0.2667, 0.6368], ["Ti", 0.9191, 0.574, 0.7052], ["O", 0.9057, 0.9089, 0.6285], ["Ti", 0.7795, 0.0292, 0.8286], ["O", 0.737, 0.5502, 0.9465], ["Ti", 0.3317, 0.1515, 0.8321], ["O", 0.3692, 0.3883, 0.4734], ["O", 0.9215, 0.7298, 0.6878], ["O", 0.37, 0.3096, 0.8497], ["O", 0.0547, 0.5993, 0.7369], ["O", 0.9761, 0.7928, 0.9579], ["Ti", 0.0966, 0.1594, 0.912], ["O", 0.8683, 0.1655, 0.8077], ["O", 0.0457, 0.2013, 0.9676], ["O", 0.4178, 0.0791, 0.8788], ["O", 0.3017, 0.3185, 0.6795], ["O", 0.8865, 0.8791, 0.4718], ["O", 0.4495, 0.0859, 0.5204], ["Ti", 0.1456, 0.6817, 0.5353], ["Ti", 0.0686, 0.4743, 0.6093], ["Ti", 0.6424, 0.6105, 0.5324], ["O", 0.2638, 0.9259, 0.8487], ["O", 0.2694, 0.5645, 0.6717], ["O", 0.3764, 0.8803, 0.9837], ["Ti", 0.5414, 0.7167, 0.7046], ["O", 0.1286, 0.6283, 0.987], ["O", 0.8928, 0.138, 0.7195], ["O", 0.9938, 0.2439, 0.8778], ["O", 0.5806, 0.6367, 0.8777], ["O", 0.73, 0.2457, 0.509], ["Ti", 0.0986, 0.1387, 0.5382], ["O", 0.5559, 0.2383, 0.601], ["O", 0.6161, 0.0604, 0.4593], ["Ti", 0.4183, 0.6765, 0.9002]]}, "structure_after_r2scan": {"lattice_angstrom": [[11.106, 0.0, 0.0], [0.0, 11.106, 0.0], [0.0, 0.0, 30.541]], "sites_fractional": [["Si", 0.9836, 0.9732, 0.4504], ["Ge", 0.2568, 0.2823, 0.4533], ["Si", 0.9881, 0.5027, 0.4568], ["Ge", 0.3029, 0.797, 0.4519], ["Si", 0.4714, 0.0402, 0.4725], ["Ge", 0.7084, 0.2056, 0.4549], ["Si", 0.4749, 0.4746, 0.4528], ["Ge", 0.7693, 0.7795, 0.4469], ["Si", 0.1125, 0.3865, 0.4099], ["Ge", 0.3715, 0.1339, 0.4122], ["Si", 0.1307, 0.8753, 0.4087], ["Ge", 0.3885, 0.6302, 0.4092], ["Si", 0.6144, 0.3648, 0.4106], ["Ge", 0.8772, 0.124, 0.4108], ["Si", 0.6207, 0.8811, 0.4051], ["Ge", 0.8793, 0.6264, 0.4075], ["Si", 0.001, 0.2513, 0.3649], ["Ge", 0.2491, 0.0052, 0.3641], ["Si", 0.0078, 0.7491, 0.3632], ["Ge", 0.2473, 0.5064, 0.365], ["Si", 0.499, 0.2465, 0.3633], ["Ge", 0.7492, 0.0029, 0.3626], ["Si", 0.5079, 0.7507, 0.362], ["Ge", 0.7439, 0.4964, 0.3653], ["Si", 0.1223, 0.125, 0.3182], ["Ge", 0.3778, 0.375, 0.3182], ["Si", 0.1223, 0.625, 0.3182], ["Ge", 0.3778, 0.875, 0.3182], ["Si", 0.6223, 0.125, 0.3182], ["Ge", 0.8778, 0.375, 0.3182], ["Si", 0.6223, 0.625, 0.3182], ["Ge", 0.8778, 0.875, 0.3182], ["Si", 0.0027, 0.0, 0.2727], ["Ge", 0.2472, 0.25, 0.2727], ["Si", 0.0027, 0.5, 0.2727], ["Ge", 0.2472, 0.75, 0.2727], ["Si", 0.5027, 0.0, 0.2727], ["Ge", 0.7472, 0.25, 0.2727], ["Si", 0.5027, 0.5, 0.2727], ["Ge", 0.7472, 0.75, 0.2727], ["Si", 0.1223, 0.375, 0.2273], ["Ge", 0.3778, 0.125, 0.2273], ["Si", 0.1223, 0.875, 0.2273], ["Ge", 0.3778, 0.625, 0.2273], ["Si", 0.6223, 0.375, 0.2273], ["Ge", 0.8778, 0.125, 0.2273], ["Si", 0.6223, 0.875, 0.2273], ["Ge", 0.8778, 0.625, 0.2273], ["Si", 0.0027, 0.25, 0.1818], ["Ge", 0.2472, 0.0, 0.1818], ["Si", 0.0027, 0.75, 0.1818], ["Ge", 0.2472, 0.5, 0.1818], ["Si", 0.5027, 0.25, 0.1818], ["Ge", 0.7472, 0.0, 0.1818], ["Si", 0.5027, 0.75, 0.1818], ["Ge", 0.7472, 0.5, 0.1818], ["Si", 0.1223, 0.125, 0.1364], ["Ge", 0.3778, 0.375, 0.1364], ["Si", 0.1223, 0.625, 0.1364], ["Ge", 0.3778, 0.875, 0.1364], ["Si", 0.6223, 0.125, 0.1364], ["Ge", 0.8778, 0.375, 0.1364], ["Si", 0.6223, 0.625, 0.1364], ["Ge", 0.8778, 0.875, 0.1364], ["Si", 0.0017, 0.0009, 0.0904], ["Ge", 0.2484, 0.2484, 0.0901], ["Si", 0.0001, 0.5027, 0.0928], ["Ge", 0.2451, 0.7534, 0.0931], ["Si", 0.5012, 0.0002, 0.0893], ["Ge", 0.7451, 0.2496, 0.0914], ["Si", 0.5038, 0.4999, 0.0905], ["Ge", 0.7456, 0.7497, 0.0893], ["Si", 0.1147, 0.3737, 0.0489], ["Ge", 0.3839, 0.1329, 0.042], ["Si", 0.1215, 0.874, 0.0455], ["Ge", 0.3763, 0.6298, 0.0495], ["Si", 0.6212, 0.3723, 0.0439], ["Ge", 0.8756, 0.1249, 0.046], ["Si", 0.6149, 0.8685, 0.0425], ["Ge", 0.8832, 0.6279, 0.0452], ["Si", 0.9763, 0.2726, 0.0041], ["Ge", 0.2666, 0.9843, 0.0017], ["Si", 0.0311, 0.726, 0.0011], ["Ge", 0.2305, 0.5161, 0.009], ["Si", 0.5321, 0.2299, 0.9956], ["Ge", 0.7311, 0.0125, 0.0014], ["Si", 0.4669, 0.7638, 0.9992], ["Ge", 0.7736, 0.4782, 0.0029], ["Ti", 0.2052, 0.2057, 0.6443], ["Ti", 0.3583, 0.4659, 0.7087], ["Ti", 0.9314, 0.7396, 0.8382], ["O", 0.7108, 0.6004, 0.8036], ["Ti", 0.5713, 0.9232, 0.772], ["O", 0.4208, 0.9008, 0.4708], ["O", 0.8963, 0.4165, 0.4831], ["O", 0.5518, 0.9023, 0.71], ["O", 0.048, 0.7915, 0.5571], ["O", 0.6272, 0.1252, 0.9828], ["O", 0.7832, 0.9534, 0.9506], ["O", 0.2568, 0.7411, 0.5042], ["O", 0.1237, 0.0323, 0.581], ["Ti", 0.5491, 0.6341, 0.8135], ["Ti", 0.8491, 0.3413, 0.5352], ["Ti", 0.3555, 0.3576, 0.9214], ["Ti", 0.324, 0.9157, 0.9069], ["O", 0.3179, 0.1589, 0.6048], ["O", 0.4424, 0.7401, 0.655], ["O", 0.2007, 0.5764, 0.8291], ["Ti", 0.9078, 0.8935, 0.9199], ["O", 0.8361, 0.703, 0.8881], ["Ti", 0.8788, 0.0559, 0.6649], ["O", 0.0591, 0.9333, 0.7174], ["Ti", 0.5451, 0.976, 0.8635], ["O", 0.656, 0.8495, 0.6318], ["O", 0.0504, 0.137, 0.6586], ["O", 0.8197, 0.6626, 0.6178], ["Ti", 0.0913, 0.0897, 0.7192], ["O", 0.5081, 0.9903, 0.6084], ["O", 0.4803, 0.4929, 0.803], ["O", 0.9532, 0.5784, 0.8173], ["O", 0.7764, 0.9482, 0.6908], ["O", 0.0681, 0.5834, 0.4907], ["Ti", 0.7356, 0.575, 0.8951], ["Ti", 0.0477, 0.7849, 0.7428], ["Ti", 0.3299, 0.4505, 0.8259], ["O", 0.0556, 0.0291, 0.4918], ["O", 0.1427, 0.328, 0.6097], ["O", 0.6887, 0.0591, 0.769], ["O", 0.3709, 0.5062, 0.8843], ["O", 0.1884, 0.5956, 0.5866], ["Ti", 0.0905, 0.4982, 0.7933], ["O", 0.7133, 0.2642, 0.6999], ["O", 0.2777, 0.4729, 0.7584], ["O", 0.0732, 0.7608, 0.8599], ["O", 0.4923, 0.6779, 0.9572], ["O", 0.162, 0.8039, 0.6436], ["Ti", 0.0485, 0.2408, 0.8204], ["O", 0.7303, 0.7125, 0.4978], ["O", 0.8793, 0.3671, 0.9843], ["O", 0.2349, 0.0164, 0.9447], ["O", 0.9697, 0.2287, 0.5394], ["Ti", 0.811, 0.4669, 0.8051], ["Ti", 0.4598, 0.1292, 0.5803], ["O", 0.5403, 0.5349, 0.4948], ["O", 0.1864, 0.7787, 0.7768], ["O", 0.1865, 0.1394, 0.8494], ["O", 0.2354, 0.2583, 0.9225], ["O", 0.8779, 0.9107, 0.8561], ["O", 0.7085, 0.7028, 0.6963], ["O", 0.4894, 0.8568, 0.8983], ["O", 0.6959, 0.4496, 0.654], ["O", 0.567, 0.6996, 0.5697], ["Ti", 0.4966, 0.813, 0.6027], ["O", 0.9663, 0.4756, 0.5712], ["O", 0.3648, 0.1798, 0.7723], ["O", 0.7853, 0.4444, 0.8628], ["O", 0.6585, 0.8845, 0.822], ["O", 0.8045, 0.5007, 0.7327], ["Ti", 0.0717, 0.8913, 0.6027], ["Ti", 0.6169, 0.9988, 0.664], ["O", 0.2114, 0.2263, 0.5055], ["O", 0.5337, 0.751, 0.7663], ["O", 0.814, 0.3169, 0.6002], ["Ti", 0.6507, 0.4103, 0.7181], ["O", 0.1699, 0.3624, 0.8185], ["O", 0.4838, 0.2884, 0.9506], ["O", 0.251, 0.1055, 0.6959], ["O", 0.5158, 0.118, 0.6852], ["O", 0.7391, 0.493, 0.5552], ["O", 0.4893, 0.3425, 0.7186], ["Ti", 0.7823, 0.1914, 0.7569], ["O", 0.0165, 0.0054, 0.9163], ["O", 0.9293, 0.802, 0.7801], ["O", 0.7417, 0.1102, 0.6372], ["O", 0.3433, 0.7884, 0.5852], ["O", 0.6812, 0.0726, 0.8688], ["O", 0.2847, 0.7495, 0.9088], ["O", 0.5127, 0.5571, 0.7112], ["Ti", 0.2314, 0.7571, 0.8337], ["O", 0.099, 0.151, 0.7719], ["O", 0.3999, 0.7068, 0.837], ["Ti", 0.279, 0.6981, 0.6313], ["O", 0.9635, 0.3715, 0.7905], ["O", 0.9649, 0.4882, 0.6549], ["Ti", 0.3932, 0.1977, 0.7153], ["O", 0.4628, 0.9932, 0.8069], ["Ti", 0.8014, 0.7903, 0.6548], ["O", 0.7123, 0.3401, 0.7765], ["Ti", 0.815, 0.4976, 0.6111], ["O", 0.3079, 0.4624, 0.9633], ["Ti", 0.6876, 0.2791, 0.6352], ["Ti", 0.9248, 0.5741, 0.7049], ["O", 0.9241, 0.9172, 0.6289], ["Ti", 0.7808, 0.0164, 0.8283], ["O", 0.7265, 0.5365, 0.9514], ["Ti", 0.3393, 0.1453, 0.8328], ["O", 0.366, 0.3915, 0.4711], ["O", 0.9382, 0.7353, 0.6925], ["O", 0.3767, 0.3005, 0.8518], ["O", 0.0568, 0.5883, 0.7395], ["O", 0.9728, 0.7855, 0.9585], ["Ti", 0.1026, 0.153, 0.9133], ["O", 0.8715, 0.1499, 0.8065], ["O", 0.0456, 0.1987, 0.9672], ["O", 0.4176, 0.0704, 0.8825], ["O", 0.2929, 0.3164, 0.6818], ["O", 0.8808, 0.8813, 0.4674], ["O", 0.4454, 0.093, 0.5218], ["Ti", 0.139, 0.6728, 0.5332], ["Ti", 0.0825, 0.4744, 0.6102], ["Ti", 0.6459, 0.6111, 0.5299], ["O", 0.2626, 0.9143, 0.8525], ["O", 0.2777, 0.5641, 0.6683], ["O", 0.3771, 0.8725, 0.9822], ["Ti", 0.5532, 0.7181, 0.7051], ["O", 0.1287, 0.6257, 0.9868], ["O", 0.9064, 0.1351, 0.7186], ["O", 0.0002, 0.2345, 0.8775], ["O", 0.5853, 0.6272, 0.8759], ["O", 0.7325, 0.2526, 0.5103], ["Ti", 0.0985, 0.1367, 0.5329], ["O", 0.5593, 0.2487, 0.5994], ["O", 0.6147, 0.0715, 0.4637], ["Ti", 0.4246, 0.6649, 0.9012]]}, "definitions": "The barrier for holes is the channel's valence edge less the insulator's, and that for electrons is the insulator's conduction edge less the channel's. By our own rule, the glass's valence edge passes over one filled level for every 20 anions, which in oxides usually puts it 0.2 to 0.7 eV under the highest, and with nitrogen can put it further. Its conduction edge passes over up to as many empty levels that are spread over fewer than ten atoms.", "run_times": ["r²SCAN and HSE06 on the channel's crystal in our DFT code (8 atoms): 40 s on 16 vCPUs (AMD EPYC).", "melt, quench and vibrations of the glass with PET-MAD, 6 runs (105 atoms): 1,273 to 3,228 s each on 4 vCPUs (AMD EPYC, Intel Xeon).", "r²SCAN relaxation of the glass in our DFT code, 6 runs (105 atoms): 143 to 1,404 s each on 16 vCPUs (AMD EPYC, Intel Xeon).", "levels of the glass in our DFT code, once with HSE06 and twice with dielectric-dependent PBE0, 6 runs (105 atoms): 282 to 732 s each on 16 vCPUs (AMD EPYC).", "melt and quench of the insulator on the channel with PET-MAD, 10 runs (224 atoms): 685 to 1,403 s each on 16 vCPUs (AMD EPYC, Intel Xeon).", "r²SCAN relaxation of the stack in our DFT code, 10 runs (224 atoms): 160 to 587 s each on 16 vCPUs (AMD EPYC, Intel Xeon)."]}